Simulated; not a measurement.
{"formula": "Y6AlBi2", "space_group": "P-62m", "property": "relaxed structure and formation energy", "method": {"name": "r²SCAN+rVV10", "program": "our DFT code", "known_error": "On compounds with a large volume per atom in our tests, it missed measured formation enthalpies by 0.06 eV per atom and volumes by 1.7% on average. Its competing phases and elements may have used any of our builds. Put on one zero, their energies agreed within 0.13 meV per atom in nine of ten, but about one magnetic run in fifty ended in another state."}, "notes": ["A learned potential took the relaxation's first steps, and DFT finished it. No distortion of lower symmetry was looked for, except any that an order of spins or orbitals brings, so the crystal may be unstable against one.", "The values with spin–orbit coupling rest on a further run, with no atom moved and the spins started along c. All the others leave it out. In our tests on six compounds, our DFT code and VASP differed by 0.01 eV per atom on average in the coupling's effect on the formation energy.", "The hull is built from a list of measured and predicted phases of these elements, in the same method. Most of those were relaxed by a learned potential and then loosely by DFT, which in a few left the potential's cell as it was.", "In our tests the cohesive energies of 22 transition metals missed by 0.4 eV per atom on average, and a compound carries its elements' errors in proportion.", "Without spin–orbit coupling, which lowers free atoms of Tl, Pb, Bi and Po, the cohesive energy is too high.", "The states at the Fermi level are averaged over about 0.1 eV.", "A label such as Y1 counts that element's sites, in the structure's order.", "The formation energy is relative to hcp Y (ferromagnetic in r²SCAN+rVV10, unlike the real metal; the moments lower that metal by about 40 meV per Y atom), fcc Al and rhombohedral Bi.", "Our list of phases has no other structure of this formula, so none was compared.", "r²SCAN+rVV10 can give a metal moments that are too large, or that the real one lacks, and can choose the wrong order."], "structure": {"cell": {"a": 8.225, "c": 4.462}, "sites": [["Y", "3f", 0.4046, 0, 0], ["Y", "3g", 0.7578, 0, 0.5], ["Al", "1a", 0, 0, 0], ["Bi", "2d", "1/3", "2/3", 0.5]], "relaxed_in": "r²SCAN+rVV10", "before_relaxation": {"source": "a calculated one from the Alexandria database", "space_group": "P-62m", "cell": {"a": 8.367, "c": 4.375}, "sites": [["Y", "3f", 0.4002, 0, 0], ["Y", "3g", 0.7554, 0, 0.5], ["Al", "1a", 0, 0, 0], ["Bi", "2d", "1/3", "2/3", 0.5]]}}, "values": {"formation_energy_eV_per_atom": -0.666, "energy_above_hull_meV_per_atom": 0, "cohesive_energy_eV_per_atom": 4.54, "band_gap_eV": 0.0, "states_at_fermi_level_per_eV_per_atom": 0.7, "unenhanced_sommerfeld_coefficient_mJ_per_K2_per_mol_of_atoms": 1.64, "density_g_per_cm3": 6.21, "volume_Å3_per_atom": 29.05, "magnetic_order": "ferromagnetic", "kind_of_order_is_decided_in_this_method": true, "net_moment_μB_per_formula_unit": 5.94, "formation_energy_with_spin_orbit_eV_per_atom": -0.648, "band_gap_with_spin_orbit_eV": 0.0, "states_at_fermi_level_with_spin_orbit_per_eV_per_atom": null, "dimensions_of_bonding": 3, "is_polar": false, "nearest_neighbours_Å": {"Y–Al": 2.99, "Y–Bi": 3.18}, "neighbours": {"Y1": "1 Al at 3.33 Å, 4 Bi at 3.35 Å and 6 Y at 3.66 Å", "Y2": "2 Al at 2.99 Å, 2 Bi at 3.18 Å and 8 Y (2 at 3.45 and 6 at 3.66 Å)", "Al": "9 Y (6 at 2.99 and 3 at 3.33 Å) [tricapped trigonal prism]", "Bi": "9 Y (3 at 3.18 and 6 at 3.35 Å)"}, "lowest_mixture_of_other_formulas": [{"formula": "Y5AlBi2", "space_group": "Pnma", "share_of_atoms": 0.889, "formation_energy_eV_per_atom": -0.729, "structure_is_by_analogy": true}, {"formula": "Y", "share_of_atoms": 0.111}], "energy_above_that_mixture_meV_per_atom": -18}, "notes_on_the_results": {"notes": ["No value is given for the states at the Fermi level with spin–orbit coupling, since the states vary too steeply with energy there for an average to describe them."]}, "run_times": {"relaxation_and_ground_state": ["The learned potential PET-MAD, first guess at the structure, which DFT may not use (9 atoms): 9 s on 4 vCPUs (AMD EPYC).", "Our DFT code, r²SCAN+rVV10 single point, 4 runs (9 atoms): from 14 s (225 k-points, light settings) to 33 s (225 k-points, spin-polarised, light settings) on 4 vCPUs (AMD EPYC), summing to 1.7 min.", "Our DFT code, r²SCAN+rVV10 single point, 12 runs (spin-polarised): from 13 s (9 atoms, 324 k-points, light settings) to 76 s (18 atoms, 180 k-points, light settings) on 16 vCPUs (AMD EPYC), summing to 7.2 min.", "Our DFT code, r²SCAN+rVV10 relaxation, 2 runs (spin-polarised): 23 s (9 atoms, 225 k-points, 6 steps) and 56 s (18 atoms, 72 k-points, 5 steps) on 16 vCPUs (AMD EPYC).", "Our DFT code, r²SCAN+rVV10 single point (9 atoms, 225 k-points, spin-polarised, light settings): 3.2 min on 4 vCPUs (AMD EPYC).", "Our DFT code, r²SCAN+rVV10 single point with band energies (9 atoms, 396 k-points, bands at 98 k-points, spin-polarised): 31 s on 16 vCPUs (AMD EPYC).", "Our DFT code, r²SCAN+rVV10 single point with density of states (9 atoms, 112 k-points, 896-point k-mesh for the density of states, spin-polarised): 17 s on 16 vCPUs (AMD EPYC).", "Our DFT code, r²SCAN+rVV10+SOC single point with density of states (9 atoms, 112 k-points, 896-point k-mesh for the density of states): 44 s on 16 vCPUs (AMD EPYC).", "Together these used 3.0 vCPU-hours."]}}